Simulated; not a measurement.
{"series": "on bare Si(100), with buckled dimers (p(2×2)): a precursor of Si dissociates at its bond to Cl", "what_changes": "the rest of the precursor", "about": "These values are gathered from the members' own records, and the series may have further members that aren't given here. A pair of members is compared in the methods that have both. The methods disagree on it if two put it in opposite orders, each by more than any stated margin, and it's otherwise too close to tell if one is within that margin. Signs are counted likewise. A percentage is null where the mean size is within the margin. Agreement between methods doesn't show that they're right.", "quantities": [{"quantity": "the barrier from the lowest earlier minimum on the surface to the saddle, in eV", "methods_and_checks": ["Plane-wave PAW DFT on slabs in VASP 6.6.1, with no zero-point terms. A learned potential proposed the structures, r²SCAN+rVV10 converged them, and any other method is a single point on those. This sort of step missed our check against measurements. Against 2 measured activation energies of water's and methanol's sticking on Si(001), with zero-point terms added, r²SCAN+rVV10 was off by 0.45 eV on average (123% of their mean size), and too low in each. On the same structures the error was 0.27 eV (74%) in HSE06-D3(BJ), 0.33 eV (92%) in rev-vdW-DF2, 0.15 eV (40%) in RPBE. An apparent activation energy of sticking is only a rough measure of the saddle's energy from the gas. No precursor was checked. These checks, and any counts of repeated searches, are from calculations in our DFT code, another code. On our DFT code's structures for 81 cases, VASP's barriers and energies differed from that code's by a mean 0.016 eV in r²SCAN+rVV10 (1.4% of their mean size), by 0.009 eV or less in HSE06-D3(BJ) and RPBE (under 1%), and by 0.031 eV in rev-vdW-DF2 (3%). In the 38 quickest of 64 cases that were repeated whole, r²SCAN+rVV10's values differed by a median 0.013 eV (1%). But three of those searches ended with another path or site, and had values up to fourfold, or 1.5 eV, apart. RPBE has no dispersion term, so can put a state that dispersion binds, as it does a large adsorbed molecule, far too high. The methods' agreement is therefore also counted without it."], "members": [{"member": "SiCl₄", "r²SCAN+rVV10": 0.25, "HSE06-D3(BJ)": 0.23, "rev-vdW-DF2": 0.11, "RPBE": 0.49}, {"member": "SiHCl₃", "r²SCAN+rVV10": 0.14, "HSE06-D3(BJ)": 0.1, "rev-vdW-DF2": 0.15, "RPBE": 0.25}, {"member": "SiH₂Cl₂", "note": "Its own record lists a doubt.", "r²SCAN+rVV10": 0.07, "HSE06-D3(BJ)": 0.05, "rev-vdW-DF2": 0.08, "RPBE": 0.11}], "agreement": {"margin": 0.03, "all methods but RPBE": {"on_each_member's_sign": {"agree": 3, "disagree": 0}, "on_each_pair's_order": {"agree": 1, "disagree": 1, "too_close_to_tell": 1}}, "all methods": {"on_each_member's_sign": {"agree": 3, "disagree": 0}, "on_each_pair's_order": {"agree": 1, "disagree": 1, "too_close_to_tell": 1}}, "HSE06-D3(BJ) against r²SCAN+rVV10": {"on_each_member's_sign": {"agree": 3, "disagree": 0}, "on_each_pair's_order": {"agree": 3, "disagree": 0}, "mean_difference": -0.0267, "mean_absolute_difference_as_percent_of_the_mean_size": 17.4, "mean_absolute_difference_in_changes_between_members_as_percent_of_their_mean_size": 11.1}, "rev-vdW-DF2 against r²SCAN+rVV10": {"on_each_member's_sign": {"agree": 3, "disagree": 0}, "on_each_pair's_order": {"agree": 1, "disagree": 1, "too_close_to_tell": 1}, "mean_difference": -0.04, "mean_absolute_difference_as_percent_of_the_mean_size": 34.8, "mean_absolute_difference_in_changes_between_members_as_percent_of_their_mean_size": 83.3}, "RPBE against r²SCAN+rVV10": {"on_each_member's_sign": {"agree": 3, "disagree": 0}, "on_each_pair's_order": {"agree": 3, "disagree": 0}, "mean_difference": 0.13, "mean_absolute_difference_as_percent_of_the_mean_size": 84.8, "mean_absolute_difference_in_changes_between_members_as_percent_of_their_mean_size": 111.1}}}, {"quantity": "the largest rise on the whole way from the reactants to the products, any desorption included, in eV", "methods_and_checks": ["Plane-wave PAW DFT on slabs in VASP 6.6.1, with no zero-point terms. A learned potential proposed the structures, r²SCAN+rVV10 converged them, and any other method is a single point on those. This sort of step missed our check against measurements. Against 2 measured activation energies of water's and methanol's sticking on Si(001), with zero-point terms added, r²SCAN+rVV10 was off by 0.45 eV on average (123% of their mean size), and too low in each. On the same structures the error was 0.27 eV (74%) in HSE06-D3(BJ), 0.33 eV (92%) in rev-vdW-DF2, 0.15 eV (40%) in RPBE. An apparent activation energy of sticking is only a rough measure of the saddle's energy from the gas. No precursor was checked. These checks, and any counts of repeated searches, are from calculations in our DFT code, another code. On our DFT code's structures for 81 cases, VASP's barriers and energies differed from that code's by a mean 0.016 eV in r²SCAN+rVV10 (1.4% of their mean size), by 0.009 eV or less in HSE06-D3(BJ) and RPBE (under 1%), and by 0.031 eV in rev-vdW-DF2 (3%). In the 38 quickest of 64 cases that were repeated whole, r²SCAN+rVV10's values differed by a median 0.013 eV (1%). But three of those searches ended with another path or site, and had values up to fourfold, or 1.5 eV, apart. RPBE has no dispersion term, so can put a state that dispersion binds, as it does a large adsorbed molecule, far too high. The methods' agreement is therefore also counted without it."], "members": [{"member": "SiCl₄", "r²SCAN+rVV10": 0.25, "HSE06-D3(BJ)": 0.23, "rev-vdW-DF2": 0.11, "RPBE": 0.73}, {"member": "SiHCl₃", "r²SCAN+rVV10": 0.14, "HSE06-D3(BJ)": 0.1, "rev-vdW-DF2": 0.15, "RPBE": 0.39}, {"member": "SiH₂Cl₂", "note": "Its own record lists a doubt.", "r²SCAN+rVV10": 0.07, "HSE06-D3(BJ)": 0.05, "rev-vdW-DF2": 0.08, "RPBE": 0.21}], "agreement": {"margin": 0.03, "all methods but RPBE": {"on_each_member's_sign": {"agree": 3, "disagree": 0}, "on_each_pair's_order": {"agree": 1, "disagree": 1, "too_close_to_tell": 1}}, "all methods": {"on_each_member's_sign": {"agree": 3, "disagree": 0}, "on_each_pair's_order": {"agree": 1, "disagree": 1, "too_close_to_tell": 1}}, "HSE06-D3(BJ) against r²SCAN+rVV10": {"on_each_member's_sign": {"agree": 3, "disagree": 0}, "on_each_pair's_order": {"agree": 3, "disagree": 0}, "mean_difference": -0.0267, "mean_absolute_difference_as_percent_of_the_mean_size": 17.4, "mean_absolute_difference_in_changes_between_members_as_percent_of_their_mean_size": 11.1}, "rev-vdW-DF2 against r²SCAN+rVV10": {"on_each_member's_sign": {"agree": 3, "disagree": 0}, "on_each_pair's_order": {"agree": 1, "disagree": 1, "too_close_to_tell": 1}, "mean_difference": -0.04, "mean_absolute_difference_as_percent_of_the_mean_size": 34.8, "mean_absolute_difference_in_changes_between_members_as_percent_of_their_mean_size": 83.3}, "RPBE against r²SCAN+rVV10": {"on_each_member's_sign": {"agree": 3, "disagree": 0}, "on_each_pair's_order": {"agree": 3, "disagree": 0}, "mean_difference": 0.29, "mean_absolute_difference_as_percent_of_the_mean_size": 189.1, "mean_absolute_difference_in_changes_between_members_as_percent_of_their_mean_size": 188.9}}}, {"quantity": "the saddle's energy from the gas, in eV", "methods_and_checks": ["Plane-wave PAW DFT on slabs in VASP 6.6.1, with no zero-point terms. A learned potential proposed the structures, r²SCAN+rVV10 converged them, and any other method is a single point on those. This sort of step missed our check against measurements. Against 2 measured activation energies of water's and methanol's sticking on Si(001), with zero-point terms added, r²SCAN+rVV10 was off by 0.45 eV on average (123% of their mean size), and too low in each. On the same structures the error was 0.27 eV (74%) in HSE06-D3(BJ), 0.33 eV (92%) in rev-vdW-DF2, 0.15 eV (40%) in RPBE. An apparent activation energy of sticking is only a rough measure of the saddle's energy from the gas. No precursor was checked. These checks, and any counts of repeated searches, are from calculations in our DFT code, another code. On our DFT code's structures for 81 cases, VASP's barriers and energies differed from that code's by a mean 0.016 eV in r²SCAN+rVV10 (1.4% of their mean size), by 0.009 eV or less in HSE06-D3(BJ) and RPBE (under 1%), and by 0.031 eV in rev-vdW-DF2 (3%). In the 38 quickest of 64 cases that were repeated whole, r²SCAN+rVV10's values differed by a median 0.013 eV (1%). But three of those searches ended with another path or site, and had values up to fourfold, or 1.5 eV, apart. RPBE has no dispersion term, so can put a state that dispersion binds, as it does a large adsorbed molecule, far too high. The methods' agreement is therefore also counted without it."], "members": [{"member": "SiCl₄", "r²SCAN+rVV10": -0.19, "HSE06-D3(BJ)": -0.4, "rev-vdW-DF2": -0.36, "RPBE": 0.73}, {"member": "SiHCl₃", "r²SCAN+rVV10": -0.27, "HSE06-D3(BJ)": -0.44, "rev-vdW-DF2": -0.29, "RPBE": 0.39}, {"member": "SiH₂Cl₂", "note": "Its own record lists a doubt.", "r²SCAN+rVV10": -0.4, "HSE06-D3(BJ)": -0.54, "rev-vdW-DF2": -0.39, "RPBE": 0.21}], "agreement": {"margin": 0.03, "all methods but RPBE": {"on_each_member's_sign": {"agree": 3, "disagree": 0}, "on_each_pair's_order": {"agree": 1, "disagree": 1, "too_close_to_tell": 1}}, "all methods": {"on_each_member's_sign": {"agree": 0, "disagree": 3}, "on_each_pair's_order": {"agree": 1, "disagree": 1, "too_close_to_tell": 1}}, "HSE06-D3(BJ) against r²SCAN+rVV10": {"on_each_member's_sign": {"agree": 3, "disagree": 0}, "on_each_pair's_order": {"agree": 3, "disagree": 0}, "mean_difference": -0.173, "mean_absolute_difference_as_percent_of_the_mean_size": 60.5, "mean_absolute_difference_in_changes_between_members_as_percent_of_their_mean_size": 33.3}, "rev-vdW-DF2 against r²SCAN+rVV10": {"on_each_member's_sign": {"agree": 3, "disagree": 0}, "on_each_pair's_order": {"agree": 1, "disagree": 1, "too_close_to_tell": 1}, "mean_difference": -0.06, "mean_absolute_difference_as_percent_of_the_mean_size": 23.3, "mean_absolute_difference_in_changes_between_members_as_percent_of_their_mean_size": 85.7}, "RPBE against r²SCAN+rVV10": {"on_each_member's_sign": {"agree": 0, "disagree": 3}, "on_each_pair's_order": {"agree": 3, "disagree": 0}, "mean_difference": 0.73, "mean_absolute_difference_as_percent_of_the_mean_size": 254.7, "mean_absolute_difference_in_changes_between_members_as_percent_of_their_mean_size": 147.6}}}, {"quantity": "the adsorption energy, in eV", "methods_and_checks": ["Plane-wave PAW DFT on slabs in VASP 6.6.1, with no zero-point terms. A learned potential proposed the structures, r²SCAN+rVV10 converged them, and any other method is a single point on those. This sort of step missed our check against measurements. Against 2 measured activation energies of water's and methanol's sticking on Si(001), with zero-point terms added, r²SCAN+rVV10 was off by 0.45 eV on average (123% of their mean size), and too low in each. On the same structures the error was 0.27 eV (74%) in HSE06-D3(BJ), 0.33 eV (92%) in rev-vdW-DF2, 0.15 eV (40%) in RPBE. An apparent activation energy of sticking is only a rough measure of the saddle's energy from the gas. No precursor was checked. These checks, and any counts of repeated searches, are from calculations in our DFT code, another code. On our DFT code's structures for 81 cases, VASP's barriers and energies differed from that code's by a mean 0.016 eV in r²SCAN+rVV10 (1.4% of their mean size), by 0.009 eV or less in HSE06-D3(BJ) and RPBE (under 1%), and by 0.031 eV in rev-vdW-DF2 (3%). In the 38 quickest of 64 cases that were repeated whole, r²SCAN+rVV10's values differed by a median 0.013 eV (1%). But three of those searches ended with another path or site, and had values up to fourfold, or 1.5 eV, apart. RPBE has no dispersion term, so can put a state that dispersion binds, as it does a large adsorbed molecule, far too high. The methods' agreement is therefore also counted without it."], "members": [{"member": "SiCl₄", "r²SCAN+rVV10": -0.44, "HSE06-D3(BJ)": -0.62, "rev-vdW-DF2": -0.48, "RPBE": 0.24}, {"member": "SiHCl₃", "r²SCAN+rVV10": -0.41, "HSE06-D3(BJ)": -0.54, "rev-vdW-DF2": -0.44, "RPBE": 0.14}, {"member": "SiH₂Cl₂", "note": "Its own record lists a doubt.", "r²SCAN+rVV10": -0.47, "HSE06-D3(BJ)": -0.59, "rev-vdW-DF2": -0.47, "RPBE": 0.1}], "agreement": {"margin": 0.03, "all methods but RPBE": {"on_each_member's_sign": {"agree": 3, "disagree": 0}, "on_each_pair's_order": {"agree": 0, "disagree": 0, "too_close_to_tell": 3}}, "all methods": {"on_each_member's_sign": {"agree": 0, "disagree": 3}, "on_each_pair's_order": {"agree": 0, "disagree": 1, "too_close_to_tell": 2}}, "HSE06-D3(BJ) against r²SCAN+rVV10": {"on_each_member's_sign": {"agree": 3, "disagree": 0}, "on_each_pair's_order": {"agree": 1, "disagree": 0, "too_close_to_tell": 2}, "mean_difference": -0.143, "mean_absolute_difference_as_percent_of_the_mean_size": 32.6, "mean_absolute_difference_in_changes_between_members_as_percent_of_their_mean_size": 100.0}, "rev-vdW-DF2 against r²SCAN+rVV10": {"on_each_member's_sign": {"agree": 3, "disagree": 0}, "on_each_pair's_order": {"agree": 0, "disagree": 0, "too_close_to_tell": 3}, "mean_difference": -0.0233, "mean_absolute_difference_as_percent_of_the_mean_size": 5.3, "mean_absolute_difference_in_changes_between_members_as_percent_of_their_mean_size": 66.7}, "RPBE against r²SCAN+rVV10": {"on_each_member's_sign": {"agree": 0, "disagree": 3}, "on_each_pair's_order": {"agree": 1, "disagree": 0, "too_close_to_tell": 2}, "mean_difference": 0.6, "mean_absolute_difference_as_percent_of_the_mean_size": 136.4, "mean_absolute_difference_in_changes_between_members_as_percent_of_their_mean_size": 216.7}}}, {"quantity": "the reaction energy, in eV", "methods_and_checks": ["Plane-wave PAW DFT on slabs in VASP 6.6.1, with no zero-point terms. A learned potential proposed the structures, r²SCAN+rVV10 converged them, and any other method is a single point on those. This sort of step missed our check against measurements. Against 2 measured activation energies of water's and methanol's sticking on Si(001), with zero-point terms added, r²SCAN+rVV10 was off by 0.45 eV on average (123% of their mean size), and too low in each. On the same structures the error was 0.27 eV (74%) in HSE06-D3(BJ), 0.33 eV (92%) in rev-vdW-DF2, 0.15 eV (40%) in RPBE. An apparent activation energy of sticking is only a rough measure of the saddle's energy from the gas. No precursor was checked. These checks, and any counts of repeated searches, are from calculations in our DFT code, another code. On our DFT code's structures for 81 cases, VASP's barriers and energies differed from that code's by a mean 0.016 eV in r²SCAN+rVV10 (1.4% of their mean size), by 0.009 eV or less in HSE06-D3(BJ) and RPBE (under 1%), and by 0.031 eV in rev-vdW-DF2 (3%). In the 38 quickest of 64 cases that were repeated whole, r²SCAN+rVV10's values differed by a median 0.013 eV (1%). But three of those searches ended with another path or site, and had values up to fourfold, or 1.5 eV, apart. RPBE has no dispersion term, so can put a state that dispersion binds, as it does a large adsorbed molecule, far too high. The methods' agreement is therefore also counted without it."], "members": [{"member": "SiCl₄", "r²SCAN+rVV10": -2.61, "HSE06-D3(BJ)": -2.82, "rev-vdW-DF2": -2.5, "RPBE": -1.61}, {"member": "SiHCl₃", "r²SCAN+rVV10": -2.48, "HSE06-D3(BJ)": -2.67, "rev-vdW-DF2": -2.35, "RPBE": -1.53}, {"member": "SiH₂Cl₂", "note": "Its own record lists a doubt.", "r²SCAN+rVV10": -2.41, "HSE06-D3(BJ)": -2.55, "rev-vdW-DF2": -2.26, "RPBE": -1.55}], "agreement": {"margin": 0.03, "all methods but RPBE": {"on_each_member's_sign": {"agree": 3, "disagree": 0}, "on_each_pair's_order": {"agree": 3, "disagree": 0}}, "all methods": {"on_each_member's_sign": {"agree": 3, "disagree": 0}, "on_each_pair's_order": {"agree": 2, "disagree": 0, "too_close_to_tell": 1}}, "HSE06-D3(BJ) against r²SCAN+rVV10": {"on_each_member's_sign": {"agree": 3, "disagree": 0}, "on_each_pair's_order": {"agree": 3, "disagree": 0}, "mean_difference": -0.18, "mean_absolute_difference_as_percent_of_the_mean_size": 7.2, "mean_absolute_difference_in_changes_between_members_as_percent_of_their_mean_size": 35.0}, "rev-vdW-DF2 against r²SCAN+rVV10": {"on_each_member's_sign": {"agree": 3, "disagree": 0}, "on_each_pair's_order": {"agree": 3, "disagree": 0}, "mean_difference": 0.13, "mean_absolute_difference_as_percent_of_the_mean_size": 5.2, "mean_absolute_difference_in_changes_between_members_as_percent_of_their_mean_size": 20.0}, "RPBE against r²SCAN+rVV10": {"on_each_member's_sign": {"agree": 3, "disagree": 0}, "on_each_pair's_order": {"agree": 2, "disagree": 0, "too_close_to_tell": 1}, "mean_difference": 0.937, "mean_absolute_difference_as_percent_of_the_mean_size": 37.5, "mean_absolute_difference_in_changes_between_members_as_percent_of_their_mean_size": 70.0}}}]}